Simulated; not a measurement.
{"formula": "Cs4HfSe4", "space_group": "I-42m", "property": "band gap", "method": {"name": "HSE06, without phonons or spin–orbit coupling, but for the values that name the coupling", "program": "dft", "known_error": "In our tests on 150 semiconductors to which it gave 1 to 4 eV, HSE06 missed the measured gap by 0.3 eV on average, and was up to about 1 eV too narrow in ionic ones."}, "notes": ["The change that spin–orbit coupling makes to the gap is from HSE06 made self-consistent with it.", "In our tests on 16 gaps under 4 eV, HSE06 with the coupling was 0.2 eV narrower than measured on average, and it can be 1 eV narrower in an ionic crystal.", "Coordinates of k are in the reciprocal axes of the conventional cell."], "caution": "The crystal's structure or ground state is in some doubt; see the notes after the results.", "values": {"band_gap_eV": 3.69, "gap_type": "direct", "valence_top_at": "zone-boundary point k = (0, 0, 1)", "conduction_bottom_at": "zone-boundary point k = (0, 0, 1)", "least_direct_gap_eV": 3.69, "band_gap_with_spin_orbit_eV": 3.62, "least_direct_gap_with_spin_orbit_eV": 3.62}, "structure": {"cell": {"a": 7.24, "c": 14.322}, "sites": [["Cs", "8i", 0.1929, 0.1929, 0.3555], ["Hf", "2a", 0, 0, 0], ["Se", "8i", 0.1986, 0.1986, 0.1029]], "relaxed_in": "r²SCAN+rVV10", "starting_structure": "a calculated one from the Alexandria database"}, "ground_state": {"method": "r²SCAN+rVV10", "program": "dft", "energy_above_hull_meV_per_atom": 29, "band_gap_eV": 3.1, "band_gap_with_spin_orbit_eV": 3.03, "magnetic_order": "none"}, "notes_on_the_results": {"notes": ["The remaining notes are on the crystal's structure and ground state.", "The crystal lies 29 meV per atom above another structure of this formula, one built by analogy with a form of Cs₄SiSe₄, in space group P-43n."]}, "run_times": {"this_property": ["HSE06 single point with band energies (9 atoms, 16 k-points, bands at 2 k-points): 20 s on 16 vCPUs (AMD EPYC).", "HSE06 single point (9 atoms, 16 k-points): 13 s on 16 vCPUs (Intel Xeon).", "HSE06+SOC single point (9 atoms, 16 k-points): 55 s on 16 vCPUs (AMD EPYC).", "Together these used 23 vCPU-minutes."]}}